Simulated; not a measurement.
{"formula": "MgAgSb", "space_group": "I-4c2", "property": "point defect", "of": {"defect": "O on Sb's site"}, "method": {"name": "HSE06 supercell at one k-point, with the atoms held where r²SCAN left them after a search in PBEsol, and corrected for its size", "program": "VASP 6.6.1, with our DFT code for the band gap and the permittivities, and pydefect 0.10.1 for the correction"}, "notes": ["Charges from +1 to −1 were calculated, in a supercell of 96 atoms whose images lie 13.0 Å apart. There, at one mean-value k-point, away from Γ, VASP relaxed ten defect structures with PBEsol, and then, with r²SCAN, the best at each charge that the defect held. A relaxation stops, often at its first step in the second functional, once it is predicted to gain under 4 meV more in the first or 8 meV in the second, and that gain is counted. One that runs out of steps may have up to 50 meV left. The size correction (after Kumagai and Oba) uses a static permittivity of 31 to 32 by axis.", "Only the nearest neighbours are listed, so longer bonds may be left out."], "caution": "Some of these results are doubtful; see the notes after them.", "structure": {"cell": {"a": 9.221, "c": 12.653}, "sites": [["Mg", "16i", 0.0276, 0.2809, 0.1133], ["Ag", "4a", 0, 0, 0.25], ["Ag", "4b", 0, 0, 0], ["Ag", "8e", 0.2801, 0.2801, 0.25], ["Sb", "16i", 0.0267, 0.2661, 0.3832]], "relaxed_in": "r²SCAN", "starting_structure": "a measured one from the Crystallography Open Database"}, "values": {"host_band_gap_eV": 0.3, "stable_charges": null, "transition_levels": [{"charges": "0/-1", "above_valence_band_eV": null, "below_conduction_band_eV": null}]}, "ground_state": {"method": "r²SCAN", "program": "our DFT code", "energy_above_hull_meV_per_atom": 23, "magnetic_order": "none"}, "notes_on_the_results": {"notes": ["VASP then ran HSE06 on two of the defect's structures and on the perfect cell, with the atoms held. Those are the states that were stable in r²SCAN or might become so, and the hybrid hasn't tested any other charge. The valence-band top is the perfect cell's highest level, moved by r²SCAN's step from its k-point to the true top, and the gap of 0.3 eV is HSE06's by our DFT code. These values leave out spin–orbit coupling, which hardly changes the ground state's gap.", "As the Fermi level rises through the gap, the defect's charge seems to go from 0 to −1. (0/−1) isn't settled, and came out shallow: no deeper state of its hole was found, and a hydrogen-like model with a calculated band mass of 0.26 free-electron masses binds it by under 0.01 eV. No positive state was found to be stable in the gap.", "Counting from the valence-band top, the study from r²SCAN's energies, in the same gap, has (0/−1) shallow, under 0.01 eV from the valence-band top by a hydrogen-like model. Not all of that study's levels are settled.", "At a charge of −1, it has 4 Mg at 1.94 to 2.00 Å, where Sb had 4 Ag at 2.86 to 2.99 Å and 5 Mg at 2.96 to 3.42 Å (of which 1 Mg is now 4.23 Å away and 4 Ag are now 3.52 to 4.44 Å away), and lies 1.1 Å off the site, and one Mg atom has moved 2.5 Å towards the defect's site.", "In HSE06 some of the charge is in a band at a charge of 0, so that state is left out.", "These further numbers aren't settled. A state at a charge of 0 isn't counted, since some of the charge is in a band. If it is counted, then by HSE06's own states, at 0 and −1, (0/−1) lies 0.09 eV inside the valence band. The energy of so spread a hole depends on the cell. At its one k-point, the perfect crystal's highest filled level lies 0.19 eV below the valence-band top, and the hole gains up to 0.06 eV by exchange with itself.", "The study in r²SCAN has this doubt. By a count of its electrons it could be a donor, but no run at a positive charge gave a state that is counted. r²SCAN's valence band lies above HSE06's, and may cover a donor level. So any level near that band may be wrong, and a positive charge may be stable.", "Another form of this crystal is 3 meV per atom lower, so this one may be unstable to a distortion that this supercell can't hold.", "The remaining notes are on the crystal's structure and ground state.", "In r²SCAN, a gap as narrow as this crystal's is often half the real one, or less."], "on_the_method": {"known_error": "Twenty donors' levels were 0.13 eV from measured ones on average, but the eight deeper than 0.1 eV were 0.3 off and the worst 1.2."}}, "run_times": {"this_property": ["Our DFT code, r²SCAN single point (24 atoms, 16 k-points): 24 s on 4 vCPUs (Intel Xeon).", "Our DFT code, HSE06 single point with band energies, 3 runs (24 atoms, 3×3×3 k-mesh): from 3.2 min (bands at 4 k-points) to 5.4 min (bands at 10 k-points) on 32 vCPUs (Intel Xeon), summing to 14 min.", "Our DFT code, r²SCAN single point with band energies (24 atoms, 75 k-points, bands at 4 k-points): 71 s on 4 vCPUs (Intel Xeon).", "Our DFT code, r²SCAN DFPT Γ-point phonons, permittivity and Born charges with their ground state (24 atoms, 75 k-points, 8×8×8 k-mesh for the density and further k-points of its own for the field's response): 21 min on 16 vCPUs (Intel Xeon).", "pydefect, finite-size charge corrections, 10 runs: 2 s each on 4 vCPUs (AMD EPYC), summing to 20 s.", "Its runs, timed or not, include those on the perfect crystal, and the semilocal search for the defect's structures."]}}